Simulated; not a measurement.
{"formula": "FePd6Al", "space_group": "Cmmm", "property": "electric field gradients and quadrupole couplings", "method": {"name": "r²SCAN", "program": "our DFT code", "known_error": "In our tests on 74 crystals, none a known magnet or with a U, 83 quadrupole couplings lay typically 10% from the measured ones, but small ones can be far off, and in four salts with nearly degenerate d orbitals Fe's Mössbauer splittings were mostly 1.6 to 3 times too large."}, "notes": ["The gradients are for atoms at rest. Vzz is the tensor's principal value of largest size. A coupling is the size of eQVzz/h, for the isotope's tabulated quadrupole moment Q (Stone, IAEA, INDC(NDS)-0833, 2021). A site's number counts its element's sites in the structure's order.", "The gradients are those of the magnetic state, whose order, uneven filling of the orbitals or slight distortion can give a site a gradient or an asymmetry that the structure's symmetry forbids. Where it makes a site's atoms differ, the largest is given. An NQR line leaves out the hyperfine field of that order, which would split it.", "The remaining notes are on the crystal's structure and ground state.", "r²SCAN puts the magnetic metals Cr, Fe and Co too low in energy beside many of their compounds, so one that has been made can seem unstable, most of all where that element is among its competing phases.", "r²SCAN can give a metal moments that are too large, or that the real one lacks, and can choose the wrong order."], "caution": "Some of these results are doubtful; see the notes after them.", "structure": {"cell": {"a": 7.46, "b": 7.769, "c": 4.009}, "sites": [["Fe", "2a", 0, 0, 0], ["Pd", "4e", 0.25, 0.25, 0], ["Pd", "4h", 0.2943, 0, 0.5], ["Pd", "4j", 0, 0.208, 0.5], ["Al", "2b", 0.5, 0, 0]], "relaxed_in": "r²SCAN", "starting_structure": "a calculated one from the Alexandria database"}, "values": {"sites": {"Fe": {"Vzz_1e21_V_per_m2": 3.57, "asymmetry": 0.42}, "Pd1": {"Vzz_1e21_V_per_m2": -4.58, "asymmetry": 0.19, "isotope": "105Pd", "quadrupole_coupling_size_MHz": 73.1, "highest_NQR_line_MHz": 21.8}, "Pd2": {"Vzz_1e21_V_per_m2": -4.03, "asymmetry": 0.61, "isotope": "105Pd", "quadrupole_coupling_size_MHz": 64.4, "highest_NQR_line_MHz": 18.1}, "Pd3": {"Vzz_1e21_V_per_m2": 3.11, "asymmetry": 0.87, "isotope": "105Pd", "quadrupole_coupling_size_MHz": 49.6, "highest_NQR_line_MHz": 13.4}, "Al": {"Vzz_1e21_V_per_m2": 1.92, "asymmetry": 0.17, "Vzz_axis": "along b", "isotope": "27Al", "quadrupole_coupling_size_MHz": 6.82, "highest_NQR_line_MHz": 2.03}}}, "ground_state": {"method": "r²SCAN", "program": "our DFT code", "energy_above_hull_meV_per_atom": 25, "magnetic_order": "ferromagnetic"}, "notes_on_the_results": {"notes": ["By Löwdin's projections, Al's p orbital along the axis of Vzz holds 0.68 electrons, and the two across it 0.74 each on average. These counts move charge from anions to cations, so they compare only between sites with like neighbours, and to about 0.03 electron. In our tests an imbalance of under 0.2 electron followed the gradient poorly.", "The gradient at Pd1, Pd2 and Pd3 is what is left of large parts that cancel. In our repeats of gradients over 0.3 × 10²¹ V/m² that passed our other checks, our DFT code's and VASP's sizes differed by over a quarter at 3 of 36 sites of Pd and 12 of 55 of Pt.", "At Fe, Pd1, Pd2 and Pd3, a coarser mesh of k-points may change the gradient by up to a quarter, or by 0.04 × 10²¹ V/m² where it is small.", "Where the asymmetry is near 1, Vzz's sign and axis say little."]}, "run_times": {"this_property": ["Our DFT code, r²SCAN single point with electric field gradients, 2 runs (8 atoms, spin-polarised): 58 s (1,584 k-points) and 99 s (3,380 k-points) on 16 vCPUs (AMD EPYC).", "Our DFT code, r²SCAN single point (8 atoms, 768 k-points, spin-polarised): 39 s on 16 vCPUs (AMD EPYC).", "Together these used 52 vCPU-minutes."]}}